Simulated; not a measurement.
{"formula": "La4SiBiSe2", "space_group": "P2/m", "property": "electric field gradients and quadrupole couplings", "method": {"name": "r²SCAN+rVV10", "program": "dft", "known_error": "In our tests on 74 crystals, 83 quadrupole couplings of various elements lay typically 10% from the measured ones, and within 25% four times in five, though small ones can be far off."}, "notes": ["The gradients are for atoms at rest. Vzz is the tensor's principal value of largest size. A coupling is the size of eQVzz/h, for the isotope's tabulated quadrupole moment Q (Stone, IAEA, INDC(NDS)-0833, 2021, and for Bi arXiv:2503.19488). A site's number counts its element's sites in the structure's order. The gradients are calculated with harder PAW data than usual, which can change the gradients at elements other than Bi by about a tenth.", "Spin–orbit coupling is left out, which can move the gradients at and beside Bi. In our tests it moved some heavy elements' by next to nothing, and Bi's in Bi₂Se₃ by over half."], "caution": "Some of these results are doubtful; see the notes after them.", "values": {"sites": {"La1": {"Vzz_1e21_V_per_m2": -1.46, "asymmetry": 0.84, "isotope": "139La", "quadrupole_coupling_size_MHz": 7.29, "highest_NQR_line_MHz": 1.44}, "La2": {"Vzz_1e21_V_per_m2": 1.71, "asymmetry": 0.5, "isotope": "139La", "quadrupole_coupling_size_MHz": 8.51, "highest_NQR_line_MHz": 1.78}, "Si": {"Vzz_1e21_V_per_m2": 0.36, "asymmetry": 0.28}, "Bi": {"Vzz_1e21_V_per_m2": 4.64, "asymmetry": 0.88, "Vzz_axis": "at 51° to its shortest bond (to La)", "isotope": "209Bi", "quadrupole_coupling_size_MHz": 47.3, "highest_NQR_line_MHz": 7.37}, "Se1": {"Vzz_1e21_V_per_m2": -2.27, "asymmetry": 0.36}, "Se2": {"Vzz_1e21_V_per_m2": -2.87, "asymmetry": 0.61}}}, "structure": {"cell": {"a": 7.617, "b": 4.445, "c": 7.756, "beta": 109.52}, "sites": [["La", "2m", 0.2533, 0, 0.7646], ["La", "2n", 0.2455, 0.5, 0.2371], ["Si", "1a", 0, 0, 0], ["Bi", "1f", 0, 0.5, 0.5], ["Se", "1e", 0.5, 0.5, 0], ["Se", "1g", 0.5, 0, 0.5]], "relaxed_in": "r²SCAN+rVV10", "starting_structure": "a calculated one from the Alexandria database"}, "ground_state": {"method": "r²SCAN+rVV10", "program": "dft", "energy_above_hull_meV_per_atom": 49, "magnetic_order": "none"}, "notes_on_the_results": {"notes": ["By Löwdin's projections, Bi's p orbital along the axis of Vzz holds 1.28 electrons, and the two across it 1.26 each on average. These counts move charge from anions to cations, so they compare only between sites with like neighbours, and to about 0.03 electron. In our tests an imbalance of under 0.2 electron followed the gradient poorly.", "At La1, La2, Si, Se1 and Se2, a coarser mesh of k-points may change the gradient by up to a quarter, or by 0.04 × 10²¹ V/m² where it is small.", "Where the asymmetry is near 1, Vzz's sign and axis say little."]}, "run_times": {"this_property": ["r²SCAN+rVV10 single point with electric field gradients, 2 runs (8 atoms, 800 eV cutoff): 60 s (770 k-points) and 2.1 min (1,584 k-points) on 16 vCPUs (AMD EPYC).", "r²SCAN+rVV10 single point (8 atoms, 378 k-points): 16 s on 16 vCPUs (AMD EPYC).", "Together these used 53 vCPU-minutes."]}}